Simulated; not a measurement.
{"formula": "Sr3Mg2In3", "space_group": "Cmcm", "property": "orbital make-up of the electronic states", "method": {"name": "r²SCAN, with Löwdin's projections of the states", "program": "our DFT code", "known_error": "In our tests on 61 crystals, our DFT code and VASP agreed within 0.05 eV on a centre and 1 point on a share nine times in ten, but another choice of orbitals often changes a share by 10 to 60% of itself, and typically moves a centre by 0.1 eV, or by 0.3 for an early metal's d and 0.7 for a metal's p."}, "notes": ["Our DFT code projects the states on free atoms' orbitals, made orthogonal by Löwdin's method, and our own script averages over energy, so counts and shares are approximate.", "A shell's centre is the mean energy of the middle 80% of its filled states, over all its element's atoms, and its marks are the means around their 10% and 90% points. Its count includes its share of the bonds, so a formally empty shell has one too.", "Energies are from the Fermi level, and states are counted down to −17 eV. A shell may have gaps between its marks, so its centre is a mean and needn't be a level. Weight in a distant band can pull a mark far out, and the centre too.", "Densities of states are of both spins, and are converged to about 5%, except beside narrow peaks and in dips. Those at the Fermi level are averaged over about 0.1 eV, so beside a steep edge they take in its tail.", "The rest of the states lies in shells that aren't named, such as most elements' outer s, or in no orbital, as between the atoms. Most metals' empty p shells aren't projected on, so their neighbours' counts and shares take in part of that weight.", "The empty d shell of Sr is projected on for the shares, and not for the counts.", "The d shell of Sr is wide enough to take in part of the neighbours' states, so its weight at the Fermi level can be too high.", "These states are calculated without spin–orbit coupling, which would split In 5p."], "values": {"filled_shells": {"In 5s": {"electrons_per_atom": 1.6, "centre_eV": -5.26, "lower_mark_eV": -6.7, "upper_mark_eV": -2.3}, "In 5p": {"electrons_per_atom": 3.3, "centre_eV": -1.29, "lower_mark_eV": -3.4, "upper_mark_eV": -0.2}}, "states_at_the_fermi_level_per_eV_per_atom": 0.69, "mean_states_per_eV_per_atom_in_ranges_from_the_fermi_level": {"−1.5 to 0 eV": 0.65, "−0.3 to 0 eV": 0.85, "0 to 0.3 eV": 0.57, "0 to 1.5 eV": 0.51}, "shares_at_the_fermi_level_percent": {"In 5p": 57, "Sr 4d": 33, "In 5s": 2, "the rest": 8}, "states_at_the_fermi_level_per_eV_per_atom_of_its_element": {"Sr 4d": 0.61, "In 5s": 0.029, "In 5p": 1.04}}, "structure": {"cell": {"a": 4.974, "b": 12.494, "c": 16.58}, "sites": [["Sr", "4c", 0, 0.134, 0.25], ["Sr", "8f", 0, 0.4189, 0.1111], ["Mg", "8f", 0, 0.2848, 0.5864], ["In", "4c", 0, 0.8376, 0.25], ["In", "8f", 0, 0.1056, 0.0402]], "relaxed_in": "r²SCAN", "starting_structure": "a calculated one from the Alexandria database"}, "ground_state": {"method": "r²SCAN", "program": "our DFT code", "energy_above_hull_meV_per_atom": 31, "magnetic_order": "none"}, "notes_on_the_results": {"notes": ["Within 1.5 eV of the Fermi level the density of states, per eV and atom and averaged over about 0.1 eV, is highest (0.90) at −0.20 eV. It stays above half of that from −1.28 to +0.33 eV. Within 1.5 eV of the Fermi level it is lowest (0.30) at +0.75 eV."]}, "run_times": {"this_property": ["Our DFT code, r²SCAN single point with density of states, 2 runs (16 atoms, 192 k-points, 784-point k-mesh for the density of states): 71 to 87 s each on 16 vCPUs (AMD EPYC).", "Of these, the runs added for the analysis of the shells (methods run: r²SCAN) used 23 vCPU-minutes.", "Of these, the runs added for the analysis of the Fermi level (methods run: r²SCAN) used 19 vCPU-minutes.", "A calculation may also rest on runs that weren't added for it."]}}